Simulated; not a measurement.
{"formula": "RbFeTaSe3", "space_group": "P2_1/m", "property": "orbital make-up of the electronic states", "method": {"name": "r²SCAN, with Löwdin's projections of the states", "program": "our DFT code", "known_error": "In our tests on 61 crystals, our DFT code and VASP agreed within 0.05 eV on a centre and 1 point on a share nine times in ten, but another choice of orbitals often changes a share by 10 to 60% of itself, and typically moves a centre by 0.1 eV, or by 0.3 for an early metal's d and 0.7 for a metal's p."}, "notes": ["Our DFT code projects the states on free atoms' orbitals, made orthogonal by Löwdin's method, and our own script averages over energy, so counts and shares are approximate.", "A shell's centre is the mean energy of the middle 80% of its filled states, over all its element's atoms, and its marks are the means around their 10% and 90% points. Its count includes its share of the bonds, so a formally empty shell has one too.", "Energies are from the valence-band top, and states are counted down to −12 eV, or −17 for Rb 4p, Ta 5d and Se 4p. A shell may have gaps between its marks, so its centre is a mean and needn't be a level. Weight in a distant band can pull a mark far out, and the centre too.", "The shares of the highest filled and the lowest empty state are means over any states that are degenerate with them. Those within 0.3 eV can differ, since a flatter band nearby can outweigh that state.", "The rest of the states lies in shells that aren't named, such as most elements' outer s, or in no orbital, as between the atoms. Most metals' empty p shells aren't projected on, so their neighbours' counts and shares take in part of that weight.", "These states are calculated without spin–orbit coupling, which would split Rb 4p, Se 4p and Ta 5d.", "The remaining notes are on the crystal's structure and ground state.", "r²SCAN's large moments can open a gap in a chalcogenide or pnictide of Fe, Co or Ni that is really a metal, as FeSe is, though a real gap may also be over twice as wide.", "r²SCAN can choose the wrong magnetic order, or give one to a crystal that really has none.", "r²SCAN puts the magnetic metals Cr, Fe and Co too low in energy beside many of their compounds, so this crystal's energy above the hull may be too high."], "caution": "The crystal's structure or ground state is in some doubt; see the notes after the results.", "structure": {"cell": {"a": 8.91, "b": 3.684, "c": 10.047, "beta": 117.87}, "sites": [["Rb", "2e", 0.245, 0.25, 0.2375], ["Fe", "2e", 0.4151, 0.25, 0.8958], ["Ta", "2e", 0.7933, 0.25, 0.3192], ["Se", "2e", 0.3921, 0.25, 0.6462], ["Se", "2e", 0.7333, 0.25, 0.0439], ["Se", "2e", 0.9684, 0.25, 0.6267]], "relaxed_in": "r²SCAN", "starting_structure": "a guess, made by putting other elements into a known structure and scaling its cell"}, "values": {"filled_shells": {"Rb 4p": {"electrons_per_atom": 6.0, "centre_eV": -12.24, "lower_mark_eV": -12.7, "upper_mark_eV": -12.1}, "Fe 3d": {"electrons_per_atom": 6.7, "centre_eV": -2.77, "lower_mark_eV": -4.9, "upper_mark_eV": -0.8}, "Ta 5d": {"electrons_per_atom": 3.9, "centre_eV": -3.35, "lower_mark_eV": null, "upper_mark_eV": -0.7}, "Se 4p": {"electrons_per_atom": 4.7, "centre_eV": -3.76, "lower_mark_eV": -5.7, "upper_mark_eV": -1.6}}, "shares_within_0.3_eV_of_the_valence_band_top_percent": {"Fe 3d": 35, "Ta 5d": 32, "Se 4p": 26, "the rest": 6}, "shares_within_0.3_eV_of_the_conduction_band_bottom_percent": {"Ta 5d": 64, "Se 4p": 14, "Fe 3d": 13, "the rest": 9}, "shares_of_the_highest_filled_state_percent": {"Ta 5d": 38, "Fe 3d": 32, "Se 4p": 23, "the rest": 7}, "shares_of_the_lowest_empty_state_percent": {"Ta 5d": 73, "Se 4p": 12, "Fe 3d": 5, "the rest": 10}}, "ground_state": {"method": "r²SCAN", "program": "our DFT code", "energy_above_hull_meV_per_atom": 43, "magnetic_order": "antiferromagnetic", "kind_of_order_is_decided_in_this_method": false}, "notes_on_the_results": {"notes": ["Part of Ta 5d lies far down, among the s bands, which pull its lower mark down to −8.6 eV, so that isn't given as a value.", "The highest energy at which Rb 4p holds most of the states is −11.95 eV, and the next band begins 5.60 eV above that.", "The remaining notes are on the crystal's structure and ground state.", "The magnetic order is undecided, since the lowest states are too close to rank with confidence."]}, "run_times": {"this_property": ["Our DFT code, r²SCAN single point with density of states (24 atoms, 72 k-points, 360-point k-mesh for the density of states, spin-polarised): 4.5 min on 16 vCPUs (Intel Xeon)."]}}